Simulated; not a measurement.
{"formula": "OsSbSe", "space_group": "P2_1/c", "property": "point defect", "of": {"defect": "Cl on Se's site"}, "method": {"name": "r²SCAN supercell at one k-point, searched from several starting structures in PBEsol, corrected for its size, and set against HSE06's band edges", "program": "VASP 6.6.1, with our DFT code for the band edges and the permittivity, and pydefect 0.10.1 for the correction"}, "notes": ["Charges from +1 to −3 were calculated, in a supercell of 48 atoms whose images lie 9.5 Å apart. There, at one mean-value k-point, away from Γ, VASP relaxed 19 defect structures with PBEsol, and then, with r²SCAN, the best at each charge that the defect held. A relaxation stops, often at its first step in the second functional, once it is predicted to gain under 4 meV more in the first or 8 meV in the second, and that gain is counted. One that runs out of steps may have up to 50 meV left. The size correction (after Kumagai and Oba) uses a static permittivity of 24 to 26 by axis.", "Cl₂ is taken as no richer than at 1000 K and 1 bar, and all else is at 0 K.", "The remaining notes are on the crystal's structure and ground state.", "The gap in r²SCAN is typically 20 to 30% too narrow, by our tests.", "With spin–orbit coupling a gap in r²SCAN is usually too narrow, so it needn't be nearer the real one than the gap without."], "caution": "Some of these results are doubtful; see the notes after them.", "structure": {"cell": {"a": 6.414, "b": 6.338, "c": 6.454, "beta": 112.8}, "sites": [["Os", "4e", 0.2131, 0.0053, 0.2001], ["Sb", "4e", 0.3553, 0.635, 0.121], ["Se", "4e", 0.1502, 0.1331, 0.8175]], "relaxed_in": "r²SCAN", "starting_structure": "a calculated one from the Materials Project"}, "values": {"host_band_gap_eV": 1.79, "stable_charges": [1, 0, -1], "transition_levels": [{"charges": "+1/0", "above_valence_band_eV": 1.05, "below_conduction_band_eV": 0.74}, {"charges": "0/-1", "above_valence_band_eV": 1.23, "below_conduction_band_eV": 0.56}], "formation_energy_with_fermi_level_at_valence_band_top_eV": {"+1": 1.07, "0": 2.12, "-1": 3.35, "-2": 5.28, "-3": 7.34}, "formation_energy_with_fermi_level_in_mid_gap_eV": 1.97, "growth_for_these_energies": {"favours_the_defect": "most", "chemical_potentials_from_elements_at_0_K_eV": {"Cl": -1.36, "Se": -0.63}, "in_equilibrium_with": ["elemental Os", "solid OsSb₂ from the Materials Project", "solid SbCl₃ from the Materials Project"]}, "unpaired_electrons": {"+1": 0, "0": 1, "-1": 0}, "capture_of_a_carrier": {"charge_before": 0, "captures": "hole", "zero_phonon_line_eV": 1.05, "relaxation_energy_eV": 0.21, "mean_phonon_energy_meV": 22, "huang_rhys_factor": 9.4, "classical_barrier_to_nonradiative_capture_eV": 0.83, "emission_peak_if_radiative_eV": 0.84, "emission_width_at_300_K_eV": 0.25}}, "ground_state": {"method": "r²SCAN", "program": "our DFT code", "energy_above_hull_meV_per_atom": 0, "magnetic_order": "none"}, "notes_on_the_results": {"notes": ["Aligned by the mean electrostatic potential, HSE06's valence-band top lies 0.37 eV below r²SCAN's, and its conduction-band bottom 0.18 eV above r²SCAN's, whose gap is 1.24 eV with the supercell's settings. These values leave out spin–orbit coupling, which narrows the ground state's gap by 0.12 eV. Unless it is said below, a deep level stays put while those edges move, so its depth changes by that edge's shift.", "At a charge of +1, it has 3 Os at 2.40 to 2.50 Å and 1 Sb at 2.92 Å, where Se had 3 Os at 2.45 to 2.50 Å and 1 Sb at 2.74 Å. At a charge of 0, with one unpaired electron and 66% of the atoms' spin on two Os, it has 3 Os at 2.50 to 2.59 Å and 1 Sb at 2.86 Å, where Se had 3 Os at 2.45 to 2.50 Å and 1 Sb at 2.74 Å. At a charge of −1, it has 3 Os at 2.52 to 2.71 Å and 1 Sb at 2.80 Å, where Se had 3 Os at 2.45 to 2.50 Å and 1 Sb at 2.74 Å.", "At a charge of 0 the defect can capture a hole from the valence-band top, which frees 1.05 eV. The atoms then move, by 2.2 amu^½ Å in mass-weighted distance, and give 0.21 eV to phonons, so the emission peaks at 0.84 eV. Of that relaxation, 0.03 eV is the correction for the cell's size, mostly for the ions' polarisation beyond it. The motion and its forces are only those within the cell. By the forces that set off that motion, the phonons' mean energy is 22 meV, and so the Huang–Rhys factor is 9.4. That makes the band 0.16 eV wide at half its height in the cold, and 0.25 eV at 300 K. The two states' parabolas cross 0.83 eV up, which is the classical barrier to capture without light. Any error in HSE06's gap passes into these energies. Stiff modes rule the phonons' mean energy, so the Huang–Rhys factor is a lower bound. In our tests in GaN, this method's emission peaks were 0.15 to 0.9 eV too low.", "At a charge of −2 and −3, where it isn't stable, the last carriers may be the band's own, which only so small a cell holds near the defect. The charge 0 is stable by only 0.09 eV, which is within this method's error, so it may not be stable at all. Only the nearest neighbours are listed, so longer bonds may be left out."], "on_the_method": {"known_error": "Twenty donors' levels were 0.15 eV from measured ones on average, but the seven deeper than 0.1 eV were 0.4 off and the worst 1.4; formation energies were 0.5 eV off for Schottky and Frenkel pairs, nearly all in halides, and a like calculation of neutral oxygen vacancies was 0.8 eV off."}}, "run_times": {"this_property": ["Our DFT code, r²SCAN single point (12 atoms, 40 k-points): 10 s on 4 vCPUs (Intel Xeon).", "Our DFT code, HSE06 single point with band energies (12 atoms, 72 k-points, bands at 7 k-points): 4.8 min on 16 vCPUs (Intel Xeon).", "Our DFT code, r²SCAN single point with band energies (12 atoms, 80 k-points, bands at 4 k-points): 17 s on 4 vCPUs (Intel Xeon).", "Our DFT code, r²SCAN DFPT Γ-point phonons, permittivity and Born charges with their ground state (12 atoms, 96 k-points, further k-points of its own for the field's response): 1.8 min on 16 vCPUs (Intel Xeon).", "pydefect, finite-size charge corrections, 23 runs: 2 to 3 s each on 4 vCPUs, summing to 52 s.", "Its runs, timed or not, include those on the perfect crystal, and any on an element, but not those behind its hull of competing phases."]}}